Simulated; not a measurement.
{"formula": "Ca2EuSbBr3", "space_group": "P4/mmm", "property": "relaxed structure and formation energy", "method": {"name": "r²SCAN+rVV10", "program": "dft"}, "notes": ["A learned potential took the relaxation's first steps, and DFT finished it. No distortion of lower symmetry was looked for, except any that an order of spins or orbitals brings, so the crystal may be unstable against one.", "The values with spin–orbit coupling rest on a further run, with no atom moved and the spins started along c. All the others leave it out.", "The hull is built from a list of measured and predicted phases of these elements, in the same method. Most of those were relaxed by a learned potential and then loosely by DFT, which in a few left the potential's cell as it was.", "A label such as Br1 counts that element's sites, in the structure's order.", "Our list of phases has no other structure of this formula, so none was compared.", "r²SCAN can make the volume of a compound of divalent Eu 5% too small.", "Its gap is called direct or indirect in the zone of the magnetic cell, which is twice as large as the crystal's primitive cell and folds its bands. r²SCAN puts europium's filled 4f states too high, so the real gap may be much wider than r²SCAN's.", "Its two gaps alone don't show whether spin–orbit coupling has inverted the bands.", "With spin–orbit coupling a gap in r²SCAN+rVV10 is usually too narrow, unless the bands are inverted, so it needn't be nearer the real one than the gap without.", "r²SCAN+rVV10 can choose the wrong magnetic order, or give one to a crystal that really has none."], "values": {"formation_energy_eV_per_atom": -1.928, "energy_above_hull_meV_per_atom": 21, "cohesive_energy_eV_per_atom": 3.94, "band_gap_eV": 0.41, "gap_is_direct": true, "least_direct_gap_eV": 0.41, "density_g_per_cm3": 4.25, "volume_Å3_per_atom": 33.13, "magnetic_order": "antiferromagnetic", "kind_of_order_is_decided_in_this_method": true, "net_moment_μB_per_formula_unit": 0.0, "formation_energy_with_spin_orbit_eV_per_atom": -1.924, "band_gap_with_spin_orbit_eV": 0.17, "dimensions_of_bonding": 3, "is_polar": false, "nearest_neighbours_Å": {"Ca–Br": 3.05, "Ca–Sb": 3.05, "Eu–Br": 3.05}, "neighbours": {"Ca": "2 Sb at 3.05 Å and 4 Br (2 at 3.05 and 2 at 3.11 Å)", "Eu": "4 Br at 3.05 Å and 2 Sb at 3.11 Å", "Sb": "4 Ca at 3.05 Å and 2 Eu at 3.11 Å", "Br1": "4 Ca at 3.05 Å", "Br2": "2 Eu at 3.05 Å and 2 Ca at 3.11 Å"}, "lowest_mixture_of_other_formulas": [{"formula": "Ca3SbBr3", "space_group": "Pm-3m", "share_of_atoms": 0.667, "formation_energy_eV_per_atom": -1.939, "structure_is_by_analogy": true}, {"formula": "EuBr2", "space_group": "P4/n", "share_of_atoms": 0.191, "formation_energy_eV_per_atom": -2.329, "structure_is_from": "the Materials Project"}, {"formula": "Eu5Sb3Br", "space_group": "P6_3/mcm", "share_of_atoms": 0.143, "formation_energy_eV_per_atom": -1.491, "structure_is_by_analogy": true}], "energy_above_that_mixture_meV_per_atom": 21}, "structure": {"cell": {"a": 6.101, "c": 6.229}, "sites": [["Ca", "2e", 0, 0.5, 0.5], ["Eu", "1a", 0, 0, 0], ["Sb", "1b", 0, 0, 0.5], ["Br", "1d", 0.5, 0.5, 0.5], ["Br", "2f", 0, 0.5, 0]], "relaxed_in": "r²SCAN+rVV10", "before_relaxation": {"source": "a calculated one from the Open Quantum Materials Database", "space_group": "P4/mmm", "cell": {"a": 6.124, "c": 6.27}, "sites": [["Ca", "2e", 0, 0.5, 0.5], ["Eu", "1a", 0, 0, 0], ["Sb", "1b", 0, 0, 0.5], ["Br", "1d", 0.5, 0.5, 0.5], ["Br", "2f", 0, 0.5, 0]]}}, "notes_on_the_results": {"notes": ["Through its 4 Br, Ca shares corners with 8 Ca (Ca–Br–Ca 90 to 180°) and 4 Eu. Through its 4 Br, Eu shares corners with 8 Ca and 4 Eu (Eu–Br–Eu 180°). That count leaves out Sb.", "The formation energy is relative to fcc Ca, distorted bcc Eu (antiferromagnetic in r²SCAN+rVV10), rhombohedral Sb and solid Br₂."], "on_the_method": {"known_error": "On compounds with a large volume per atom in our tests, it missed measured formation enthalpies by 0.06 eV per atom and volumes by 1.7% on average. Its competing phases and elements may have used any of our builds. Put on one zero, their energies agreed within 0.13 meV per atom in nine of ten, but about one magnetic run in fifty ended in another state."}}, "run_times": {"relaxation_and_ground_state": ["The learned potential PET-OMat, first guess at the structure, which DFT may not use (7 atoms): 7 s on 4 vCPUs (Intel Xeon).", "r²SCAN+rVV10 single point, 11 runs (spin-polarised): from 12 s (7 atoms, 36 k-points) to 23 s (7 atoms, 180 k-points) on 4 vCPUs (Intel Xeon), summing to 3.4 min.", "r²SCAN+rVV10 single point, 4 runs (14 atoms, spin-polarised): from 7 s (48 k-points, light settings) to 12 s (75 k-points, light settings) on 16 vCPUs (Intel Xeon), summing to 34 s.", "r²SCAN+rVV10 relaxation (7 atoms, 5×5×5 k-mesh, spin-polarised, 4 steps): 7 s on 16 vCPUs (Intel Xeon).", "r²SCAN+rVV10 single point with band energies, 3 runs (14 atoms, spin-polarised): from 8 s (32 k-points, bands at 7 k-points) to 19 s (100 k-points, bands at 58 k-points) on 16 vCPUs, summing to 42 s.", "r²SCAN+rVV10+SOC single point with band energies, 2 runs (14 atoms, 32 k-points): 26 s (with a search for the band edges over many further k-points) and 30 s (bands at 7 k-points) on 16 vCPUs (Intel Xeon).", "Together these used 51 vCPU-minutes."]}}